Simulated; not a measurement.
{"material": "amorphous Fe₆₆B₂₉C₅", "nominal_atomic_percent": {"B": 29.0, "C": 5.0, "Fe": 66.0}, "how_its_cells_were_made": "The learned potential PET-OMat-S 1.0 cooled 4 melts of about 100 atoms (starting temperature 2300 to 2600 K) at 64 to 71 K/ps, with its pressure corrected to DFT's, to 45% of their starting temperature, and then to 300 K in a few ps. VASP, in r²SCAN at one k-point, with collinear spin from a ferromagnetic start, then relaxed each glass's atoms and volume at 0 K. So fast a quench leaves more disorder than a real glass has, and the composition may really crystallise or unmix.", "cell": "Number 1 of 4. One cell's values scatter about the glass's.", "atoms_in_the_cell": {"B": 28, "C": 5, "Fe": 64}, "structure": {"method": "A learned potential's quench, relaxed in r²SCAN by VASP.", "cubic_cell_side_angstrom": 9.757, "positions_angstrom": {"B": [[0.11, 2.54, 6.78], [8.71, 8.74, 6.55], [5.04, 4.72, 8.96], [3.42, 8.02, 1.55], [4.83, 0.04, 4.3], [0.83, 6.37, 1.89], [3.46, 0.56, 7.15], [2.61, 3.95, 2.31], [2.74, 6.34, 4.16], [5.05, 7.45, 1.8], [3.99, 1.64, 0.55], [1.59, 5.02, 8.87], [6.72, 2.06, 6.46], [8.23, 2.91, 4.01], [1.0, 1.26, 5.29], [4.16, 1.64, 4.14], [7.86, 5.26, 7.41], [9.52, 8.93, 3.05], [7.99, 8.47, 2.4], [8.8, 3.8, 7.94], [6.53, 0.43, 4.85], [6.26, 1.74, 2.27], [4.04, 3.0, 5.18], [9.41, 5.21, 4.88], [5.81, 6.18, 5.07], [1.01, 8.91, 9.0], [6.43, 9.13, 8.87], [2.44, 7.93, 4.97]], "C": [[7.03, 2.22, 9.25], [3.81, 7.13, 7.78], [8.33, 7.02, 9.59], [5.14, 1.1, 1.46], [0.39, 2.76, 0.7]], "Fe": [[2.37, 2.64, 3.89], [0.21, 7.45, 7.6], [5.51, 1.22, 8.4], [8.1, 3.66, 5.99], [1.02, 4.58, 1.0], [2.84, 0.12, 5.14], [7.29, 7.42, 7.89], [4.19, 3.12, 7.66], [3.86, 6.76, 5.85], [6.06, 9.31, 2.72], [1.72, 7.97, 2.95], [3.53, 0.36, 2.62], [8.59, 9.09, 8.83], [0.08, 0.93, 0.26], [6.99, 9.71, 6.89], [6.63, 3.61, 7.98], [2.36, 8.35, 7.23], [6.25, 2.44, 4.29], [5.78, 8.24, 5.43], [6.59, 7.01, 3.25], [4.38, 2.89, 2.4], [1.14, 6.54, 5.52], [7.95, 8.76, 4.52], [5.65, 3.13, 0.39], [4.75, 9.2, 0.41], [2.03, 9.38, 0.92], [6.97, 5.47, 9.39], [8.05, 6.59, 5.76], [9.58, 7.97, 1.01], [0.53, 8.88, 5.12], [8.14, 0.98, 2.97], [4.53, 6.74, 9.6], [6.86, 7.81, 0.78], [8.59, 1.25, 5.44], [2.74, 4.57, 5.58], [4.93, 1.25, 5.99], [0.36, 3.23, 4.83], [2.08, 2.16, 1.35], [3.32, 4.13, 0.25], [0.98, 2.99, 8.66], [0.58, 4.73, 6.88], [4.77, 8.73, 7.69], [5.63, 5.31, 1.62], [0.65, 0.45, 7.31], [1.27, 5.07, 3.45], [8.3, 1.73, 7.93], [4.46, 4.95, 3.83], [2.64, 1.04, 8.89], [4.16, 7.81, 3.64], [1.02, 0.77, 3.19], [7.23, 3.49, 2.23], [5.57, 6.01, 7.31], [8.44, 5.67, 1.63], [5.63, 4.17, 5.83], [3.12, 5.99, 2.03], [7.38, 4.95, 4.02], [9.23, 6.88, 3.53], [3.18, 5.33, 7.81], [7.21, 0.7, 0.63], [1.95, 6.98, 0.02], [2.27, 2.29, 6.51], [8.42, 3.34, 0.19], [9.4, 5.56, 8.97], [9.65, 3.0, 2.52]]}}, "density": {"method": "The volume that VASP's r²SCAN gave after the learned potential's quench.", "known_error": "Against 31 measured amorphous metals it was 3% high on average, and its root-mean-square error in a change was 9%.", "g_per_cm3": 7.04}}